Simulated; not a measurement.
{"property": "binding of a point defect to a dislocation", "host": "ZnSe", "host_structure": "zinc-blende", "dislocation": "30° Shockley partial", "burgers_vector": "1/6⟨112⟩, 2.31 Å long", "line": "⟨110⟩", "glide_plane": "{111}", "core": "Zn core", "form": "glide set, unreconstructed", "defect": "Mg in place of Zn", "series": ["Substitutes for Zn, and its vacancy, at the 30° Shockley partial (Zn core) in ZnSe, by defect", "Mg in place of Zn at the dislocations of ZnSe, by dislocation"], "definition": "The defect's energy in the perfect crystal less that at its best place found at the core, each over the same cell without it, so that a positive value means attraction. The defect is defined by the atoms added and removed, and may take any shape. The main value has the Fermi level at the middle of each method's own gap, and on each side the charge that HSE06 makes stable there, among those found. The cores' own bands keep their filling.", "cell": "A periodic cell of 576 atoms, 16.0 Å long along the line, has two straight dislocations of opposite sign, joined by a ribbon of intrinsic stacking fault. Each lies 19 Å from the nearest other, and the cell was strained to cancel its mean stress, except along the line. The two cores are chemically unlike, and can carry opposite charges, which shifts each one's electrostatic potential. One dislocation takes the defect.", "method": "Plane-wave PAW DFT in our DFT code, at 0 K, with no vibrations or spin–orbit coupling. Every run has a cutoff of 330 eV (the middle of its fade, and below the program's default for many elements), with our DFT code's larger frozen core for Se, and Gaussian smearing of 0.01 eV. r²SCAN relaxed the structures, at its own lattice. The values in HSE06 and a dielectric-dependent r²SCAN hybrid (15.6% exact exchange, which is 1/ε∞ in r²SCAN) are single points on those. Each supercell's energy follows our DFT code's search for lower electronic states, magnetic ones included. The reference is a perfect supercell of 576 atoms with the same length along the line. Forces are under 0.02 eV/Å, at the k-point (¼, ¼, ¼). Charged cells have Kumagai and Oba's correction, with r²SCAN's static permittivity (a mean of 9.5), and the two cells are aligned by the potential at the atoms farthest from the cores. A charge counts only where our own test finds its carriers bound to the defect, and not spread through the cell or along a core. A carrier that only a hybrid's own relaxation would trap is missed.", "search": "At the core the learned potential PET-MAD made 56 relaxations, from unlike sites and from random leaps. At each charge of the main search another learned potential relaxed 34 starts. DFT relaxed 17 structures: the lowest of those and some sites picked for their strain or bonding, and at other charges its own lowest and some with a bond opened. The perfect crystal was searched likewise, with 4 in DFT.", "known_errors": "This kind of calculation missed its small check against measurements. In Si, r²SCAN binds neutral O 44% and neutral B 90% more strongly than measured, and neutral Au 53% more weakly, though measurements average over sites. A weaker check of sites, mostly against images of nitride alloys, passed with 9 of 10: in eight cases in GaN, AlN and diamond (four from one experiment) r²SCAN puts the solute on the observed side of the core, as its size alone would, and in GaN it picks the dislocation that gathers more Al, but not the one that gathers more Mg. Binding energies in other hosts, and the charge levels, are unchecked. In 15 repeats, a cell with 1.8 times the atoms changed r²SCAN's binding by 0.025 eV (3%) on average, and by up to 0.08 eV (20%) for a charged dopant in GaAs. In 5, a longer line changed it by 0.016 eV (1%) on average. In 29 random cases, two searches from different seeds, one twice as wide and neither with exchanges of atoms, gave main values within 0.05 eV in 25. For a vacancy and an interstitial in SiC they differed by 0.6 and 0.7 eV (19 and 66%). In 6 cases the energy at some charge differed by over 0.1 eV, so the other charges and the levels are less sure. On 67 bindings in 14 semiconductors, r²SCAN in VASP differed by 0.024 eV (2%) on average, and at most by 0.18 eV (43%), for Cu in InP. That leaves out five in which VASP ended in another spin state, and those in which it gave no value. In 58 tests of r²SCAN, PBEsol and RPBE on small cells, these settings gave forces within 0.5% of those at 600 eV with the default cores.", "charge": {"at_the_core": 0, "in_the_perfect_crystal": 0}, "binding_energy_eV": {"r²SCAN": 0.09, "HSE06": 0.08, "dielectric-dependent r²SCAN hybrid": 0.09}, "by_charge": {"+2": {"r²SCAN at the core": "leaves holes in a band", "r²SCAN in the perfect crystal": "leaves holes in a band"}, "0": {"r²SCAN at the core": "4 Se at 2.55–2.59 Å, 0.0 μB", "r²SCAN in the perfect crystal": "4 Se at 2.54 Å, 0.0 μB", "binding_eV": {"r²SCAN": 0.09, "HSE06": 0.08}}, "−1": {"r²SCAN at the core": "4 Se at 2.55–2.58 Å, 1.0 μB", "r²SCAN in the perfect crystal": "not calculated"}, "−2": {"r²SCAN at the core": "4 Se + 1 Zn at 2.55–3.09 Å, 0.0 μB", "r²SCAN in the perfect crystal": "leaves electrons in a band"}}, "charge_levels": {"about": "Transitions between the charges that count, in eV above the perfect crystal's valence edge, so with no shallow, hydrogen-like ones. HSE06 has only the charges that r²SCAN makes stable, or nearly so, in or near its gap, at the core or in the crystal. The core's are given only within the window in which the clean core stays neutral, as judged by the clean array's bands and by opening or forming a bond to trap two carriers, with like trials of one.", "r²SCAN": {"crystal's_gap": 1.88, "in_the_perfect_crystal": "none found", "window": [0.57, 1.56], "at_the_core": {"0/−2": 1.52}, "binding_eV_with_the_Fermi_level_at_the_window's_ends": [0.09]}, "HSE06": {"crystal's_gap": 2.42, "in_the_perfect_crystal": "none found", "window": [0.62, 2.0], "at_the_core": {"0/−2": 1.95}, "binding_eV_with_the_Fermi_level_at_the_window's_ends": [0.08]}}, "by_place": {"about": "r²SCAN's binding at each unlike place that it relaxed, with the charge 0 there and in the perfect crystal.", "columns": ["x from the core's middle (Å)", "y", "the clean site's volume (% over the crystal's)", "nearest atoms", "binding (eV)"], "rows": [[1.8, -3.4, 4.1, "4 Se at 2.55–2.59 Å", 0.09], [-1.8, -3.4, 3.2, "4 Se at 2.53–2.59 Å", 0.08], [3.2, -0.1, -1.0, "4 Se at 2.51–2.61 Å", 0.06], [-9.8, -9.9, 0.0, "4 Se at 2.54 Å", 0.0, "between the dislocations"], [-1.2, 3.3, -2.3, "4 Se at 2.50–2.56 Å", -0.05], [0.0, 0.1, 14.5, "3 Se at 2.46–2.47 Å", -0.23]]}, "structures_in_r²SCAN": {"about": "Of the main states. Atoms are given in Å from the guest, with z along the line, and at the core y normal to {111}. The crystal's nearest neighbours are 2.45 Å apart. A Löwdin charge depends on its basis, and suits only a comparison of the two places.", "clean_core": {"period_ang": 4.01, "in_8.01_ang_of_line": {"rings_of_3_4_5_or_7_atoms": {}, "atoms_without_their_four_usual_neighbours": {"Zn bonded to 3 Se": 2}}, "shortest_and_longest_bonds_ang": {"Zn–Se": [2.36, 2.52]}, "least_and_greatest_bond_angle_deg": [94, 125]}, "at_the_core": {"ang_from_the_core's_middle": 3.9, "side": "away from the extra half-plane (stretched)", "clean_site's_Voronoi_volume_percent_over_the_crystal's": 4.1, "clean_site's_neighbours": {"Se": 4}, "nearest_atoms": "4 Se at 2.55–2.59 Å", "ang_off_its_site": 0.03, "host_atoms_that_moved_over_0.3_bonds": 0, "Lowdin_charge_e": 1.43, "moment_added_to_the_cell_muB": 0.0, "atoms": ["Mg 0.00 0.00 0.00", "Se 1.23 -0.83 -2.07", "Se 1.25 -0.82 2.06", "Se -2.43 -0.76 -0.38", "Se 0.24 2.57 0.30", "Zn -3.60 0.00 1.61", "Zn 1.17 -3.30 1.95", "Zn 0.03 -0.02 4.02", "Zn 0.02 -0.02 -4.03", "Zn -2.37 -3.26 -0.27", "Zn 3.57 -0.01 -1.93", "Zn 1.46 3.39 -1.71", "Zn 1.16 -3.31 -2.09", "Zn -1.81 3.61 0.84", "Zn 3.58 -0.01 2.11", "Zn -3.62 0.00 -2.43", "Zn 1.47 3.39 2.33", "Se -2.33 -0.72 3.65"]}, "in_the_perfect_crystal": {"nearest_atoms": "4 Se at 2.54 Å", "ang_off_its_site": 0.0, "host_atoms_that_moved_over_0.3_bonds": 0, "Lowdin_charge_e": 1.43, "moment_added_to_the_cell_muB": 0.0, "relaxation_volume_from_the_cell's_pressure_ang3": 6.8, "atoms": ["Mg 0.00 0.00 0.00", "Se 1.20 -0.85 2.07", "Se 1.20 -0.85 -2.07", "Se 0.00 2.54 0.00", "Se -2.40 -0.85 0.00", "Zn 0.00 0.00 4.03", "Zn 0.00 0.00 -4.03", "Zn -1.16 3.30 -2.02", "Zn 2.33 3.30 0.00", "Zn -3.50 0.00 -2.02", "Zn -1.16 3.30 2.02", "Zn -3.50 0.00 2.02", "Zn -2.33 -3.30 0.00", "Zn 3.50 0.00 2.02", "Zn 3.50 0.00 -2.02", "Zn 1.17 -3.30 2.02", "Zn 1.17 -3.30 -2.02"]}}, "run_times": ["r²SCAN relaxation of the host alone in the dipole's cell, with a search for lower electronic states, in our DFT code (576 atoms): 45 s on one H100.", "a search of a defect's sites and shapes, with the learned potential PET-MAD, 2 runs (576 atoms): 119 to 217 s each on 16 vCPUs (AMD EPYC, Intel Xeon).", "r²SCAN relaxation of the defect in the dipole's cell, with a search for lower electronic states, in our DFT code, 17 runs (576 atoms): 48 to 257 s each on one H100.", "relaxations with a learned potential, and not DFT, 7 runs (576 atoms): 4 to 9 s each on one shared H100.", "r²SCAN relaxation of the host after the guest has left, in the dipole's cell, with a search for lower electronic states, in our DFT code, 3 runs (576 atoms): 55 to 60 s each on one H100.", "HSE06 single point of the defect in the dipole's cell, with a search for lower electronic states, in our DFT code, 3 runs (576 atoms): 112 to 122 s each on one H100.", "HSE06 single point of the host alone in the dipole's cell, with a search for lower electronic states, in our DFT code (576 atoms): 102 s on one H100.", "r²SCAN relaxation of carriers that the clean core traps, in the dipole's cell, with a search for lower electronic states, in our DFT code, 6 runs (576 atoms): 46 to 294 s each on one H100.", "HSE06 single point of carriers that the clean core traps, in the dipole's cell, with a search for lower electronic states, in our DFT code (576 atoms): 100 s on one H100.", "dielectric-dependent r²SCAN hybrid single point of the defect in the dipole's cell, with a search for lower electronic states, in our DFT code (576 atoms): 149 s on one H100.", "dielectric-dependent r²SCAN hybrid single point of the host alone in the dipole's cell, with a search for lower electronic states, in our DFT code (576 atoms): 134 s on one H100.", "r²SCAN relaxation of the host alone in the perfect supercell, with a search for lower electronic states, in our DFT code (576 atoms): 46 s on one H100.", "r²SCAN relaxation of the defect in the perfect supercell, with a search for lower electronic states, in our DFT code, 4 runs (576 atoms): 46 to 57 s each on one H100.", "HSE06 single point of the defect in the perfect supercell, with a search for lower electronic states, in our DFT code (576 atoms): 111 s on one H100.", "HSE06 single point of the host alone in the perfect supercell, with a search for lower electronic states, in our DFT code (576 atoms): 96 s on one H100.", "dielectric-dependent r²SCAN hybrid single point of the defect in the perfect supercell, with a search for lower electronic states, in our DFT code (576 atoms): 160 s on one H100.", "dielectric-dependent r²SCAN hybrid single point of the host alone in the perfect supercell, with a search for lower electronic states, in our DFT code (576 atoms): 143 s on one H100."]}